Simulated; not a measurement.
{"series": "recombinative desorption, as the crystal changes (reaction: Cl* + H* → HCl(g); face: (001)-2×1; cover of the other sites: none; site: neighbouring atoms of two dimers in one row; a guest atom: with one Ga atom as the first atom's partner in its dimer)", "what_changes": "the crystal", "about": "These values are gathered from the members' own records, and the series may have further members that aren't given here. A pair of members is compared in the methods that have both. The methods disagree on it if two put it in opposite orders, each by more than any stated margin, and it's otherwise too close to tell if one is within that margin. Signs are counted likewise. A percentage is null where the mean size is within the margin. Agreement between methods doesn't show that they're right.", "quantities": [{"quantity": "the barrier from the lowest earlier minimum on the surface to the saddle, in eV", "methods_and_checks": ["Plane-wave PAW DFT on slabs in the DFT code, with no zero-point terms. A learned potential proposed the structures, r²SCAN+rVV10 converged them, and any other method is a single point on those. This sort of step missed our check against measurements. Against 6 measured barriers to the desorption of H₂ from Si, Ge and diamond, and of HCl and HBr from Ge, with zero-point terms added and the lowest of our mechanisms for each, r²SCAN+rVV10 was off by 0.33 eV on average (15% of their mean size), and too high in 4. On the same structures the error was 0.34 eV (15%) in HSE06-D3(BJ), 0.43 eV (19%) in rev-vdW-DF2, 0.49 eV (21%) in RPBE. Of 8 differences over 0.3 eV between those cases, r²SCAN+rVV10 had the right sign in 8, and was off by 0.63 eV (39%) on average. Most of the references rest on desorption peaks with an assumed prefactor, and are uncertain by about 15%. The largest misses, on diamond, are each for one mechanism. RPBE has no dispersion term, so can put a state that dispersion binds, as it does a large adsorbed molecule, far too high. The methods' agreement is therefore also counted without it."], "members": [{"member": "Ge, at neighbouring atoms of two dimers in one row (Ge–Cl and Ge–H)", "note": "Its own record lists a doubt. Its saddle is very loose, or another motion's.", "r²SCAN+rVV10": 1.89, "HSE06-D3(BJ)": 1.85, "rev-vdW-DF2": 1.55, "RPBE": 1.56}, {"member": "Si, at neighbouring atoms of two dimers in one row (Si–Cl and Si–H)", "r²SCAN+rVV10": 2.74, "HSE06-D3(BJ)": 2.72, "rev-vdW-DF2": 2.41, "RPBE": 2.43}], "agreement": {"margin": 0.03, "all methods but RPBE": {"on_each_member's_sign": {"agree": 2, "disagree": 0}, "on_each_pair's_order": {"agree": 1, "disagree": 0}}, "all methods": {"on_each_member's_sign": {"agree": 2, "disagree": 0}, "on_each_pair's_order": {"agree": 1, "disagree": 0}}, "HSE06-D3(BJ) against r²SCAN+rVV10": {"on_each_member's_sign": {"agree": 2, "disagree": 0}, "on_each_pair's_order": {"agree": 1, "disagree": 0}, "mean_difference": -0.03, "mean_absolute_difference_as_percent_of_the_mean_size": 1.3, "mean_absolute_difference_in_changes_between_members_as_percent_of_their_mean_size": 2.4}, "rev-vdW-DF2 against r²SCAN+rVV10": {"on_each_member's_sign": {"agree": 2, "disagree": 0}, "on_each_pair's_order": {"agree": 1, "disagree": 0}, "mean_difference": -0.335, "mean_absolute_difference_as_percent_of_the_mean_size": 14.5, "mean_absolute_difference_in_changes_between_members_as_percent_of_their_mean_size": 1.2}, "RPBE against r²SCAN+rVV10": {"on_each_member's_sign": {"agree": 2, "disagree": 0}, "on_each_pair's_order": {"agree": 1, "disagree": 0}, "mean_difference": -0.32, "mean_absolute_difference_as_percent_of_the_mean_size": 13.8, "mean_absolute_difference_in_changes_between_members_as_percent_of_their_mean_size": 2.4}}}, {"quantity": "the largest rise on the whole way from the reactants to the products, any desorption included, in eV", "methods_and_checks": ["Plane-wave PAW DFT on slabs in the DFT code, with no zero-point terms. A learned potential proposed the structures, r²SCAN+rVV10 converged them, and any other method is a single point on those. This sort of step missed our check against measurements. Against 6 measured barriers to the desorption of H₂ from Si, Ge and diamond, and of HCl and HBr from Ge, with zero-point terms added and the lowest of our mechanisms for each, r²SCAN+rVV10 was off by 0.33 eV on average (15% of their mean size), and too high in 4. On the same structures the error was 0.34 eV (15%) in HSE06-D3(BJ), 0.43 eV (19%) in rev-vdW-DF2, 0.49 eV (21%) in RPBE. Of 8 differences over 0.3 eV between those cases, r²SCAN+rVV10 had the right sign in 8, and was off by 0.63 eV (39%) on average. Most of the references rest on desorption peaks with an assumed prefactor, and are uncertain by about 15%. The largest misses, on diamond, are each for one mechanism. RPBE has no dispersion term, so can put a state that dispersion binds, as it does a large adsorbed molecule, far too high. The methods' agreement is therefore also counted without it."], "members": [{"member": "Ge, at neighbouring atoms of two dimers in one row (Ge–Cl and Ge–H)", "note": "Its own record lists a doubt. Its saddle is very loose, or another motion's.", "r²SCAN+rVV10": 1.89, "HSE06-D3(BJ)": 1.85, "rev-vdW-DF2": 1.55, "RPBE": 1.56}, {"member": "Si, at neighbouring atoms of two dimers in one row (Si–Cl and Si–H)", "r²SCAN+rVV10": 2.88, "HSE06-D3(BJ)": 2.83, "rev-vdW-DF2": 2.61, "RPBE": 2.43}], "agreement": {"margin": 0.03, "all methods but RPBE": {"on_each_member's_sign": {"agree": 2, "disagree": 0}, "on_each_pair's_order": {"agree": 1, "disagree": 0}}, "all methods": {"on_each_member's_sign": {"agree": 2, "disagree": 0}, "on_each_pair's_order": {"agree": 1, "disagree": 0}}, "HSE06-D3(BJ) against r²SCAN+rVV10": {"on_each_member's_sign": {"agree": 2, "disagree": 0}, "on_each_pair's_order": {"agree": 1, "disagree": 0}, "mean_difference": -0.045, "mean_absolute_difference_as_percent_of_the_mean_size": 1.9, "mean_absolute_difference_in_changes_between_members_as_percent_of_their_mean_size": 1.0}, "rev-vdW-DF2 against r²SCAN+rVV10": {"on_each_member's_sign": {"agree": 2, "disagree": 0}, "on_each_pair's_order": {"agree": 1, "disagree": 0}, "mean_difference": -0.305, "mean_absolute_difference_as_percent_of_the_mean_size": 12.8, "mean_absolute_difference_in_changes_between_members_as_percent_of_their_mean_size": 7.1}, "RPBE against r²SCAN+rVV10": {"on_each_member's_sign": {"agree": 2, "disagree": 0}, "on_each_pair's_order": {"agree": 1, "disagree": 0}, "mean_difference": -0.39, "mean_absolute_difference_as_percent_of_the_mean_size": 16.4, "mean_absolute_difference_in_changes_between_members_as_percent_of_their_mean_size": 12.1}}}, {"quantity": "the reaction energy, in eV", "methods_and_checks": ["Plane-wave PAW DFT on slabs in the DFT code, with no zero-point terms. A learned potential proposed the structures, r²SCAN+rVV10 converged them, and any other method is a single point on those. This sort of step missed our check against measurements. Against 6 measured barriers to the desorption of H₂ from Si, Ge and diamond, and of HCl and HBr from Ge, with zero-point terms added and the lowest of our mechanisms for each, r²SCAN+rVV10 was off by 0.33 eV on average (15% of their mean size), and too high in 4. On the same structures the error was 0.34 eV (15%) in HSE06-D3(BJ), 0.43 eV (19%) in rev-vdW-DF2, 0.49 eV (21%) in RPBE. Of 8 differences over 0.3 eV between those cases, r²SCAN+rVV10 had the right sign in 8, and was off by 0.63 eV (39%) on average. Most of the references rest on desorption peaks with an assumed prefactor, and are uncertain by about 15%. The largest misses, on diamond, are each for one mechanism. RPBE has no dispersion term, so can put a state that dispersion binds, as it does a large adsorbed molecule, far too high. The methods' agreement is therefore also counted without it."], "members": [{"member": "Ge, at neighbouring atoms of two dimers in one row (Ge–Cl and Ge–H)", "note": "Its own record lists a doubt.", "r²SCAN+rVV10": 1.87, "HSE06-D3(BJ)": 1.85, "rev-vdW-DF2": 1.49, "RPBE": 1.22}, {"member": "Si, at neighbouring atoms of two dimers in one row (Si–Cl and Si–H)", "r²SCAN+rVV10": 2.88, "HSE06-D3(BJ)": 2.83, "rev-vdW-DF2": 2.61, "RPBE": 2.3}], "agreement": {"margin": 0.03, "all methods but RPBE": {"on_each_member's_sign": {"agree": 2, "disagree": 0}, "on_each_pair's_order": {"agree": 1, "disagree": 0}}, "all methods": {"on_each_member's_sign": {"agree": 2, "disagree": 0}, "on_each_pair's_order": {"agree": 1, "disagree": 0}}, "HSE06-D3(BJ) against r²SCAN+rVV10": {"on_each_member's_sign": {"agree": 2, "disagree": 0}, "on_each_pair's_order": {"agree": 1, "disagree": 0}, "mean_difference": -0.035, "mean_absolute_difference_as_percent_of_the_mean_size": 1.5, "mean_absolute_difference_in_changes_between_members_as_percent_of_their_mean_size": 3.0}, "rev-vdW-DF2 against r²SCAN+rVV10": {"on_each_member's_sign": {"agree": 2, "disagree": 0}, "on_each_pair's_order": {"agree": 1, "disagree": 0}, "mean_difference": -0.325, "mean_absolute_difference_as_percent_of_the_mean_size": 13.7, "mean_absolute_difference_in_changes_between_members_as_percent_of_their_mean_size": 10.9}, "RPBE against r²SCAN+rVV10": {"on_each_member's_sign": {"agree": 2, "disagree": 0}, "on_each_pair's_order": {"agree": 1, "disagree": 0}, "mean_difference": -0.615, "mean_absolute_difference_as_percent_of_the_mean_size": 25.9, "mean_absolute_difference_in_changes_between_members_as_percent_of_their_mean_size": 6.9}}}]}